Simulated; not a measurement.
{"film": "amorphous In–Ga–Mg oxide (In:Ga:Mg = 1:1:1)", "atoms_in_a_cell": {"In": 22, "Ga": 22, "Mg": 22, "O": 88}, "method": "Plane-wave PAW calculations in our DFT code, on periodic amorphous cells of 52 to 72 metal atoms, which a learned potential quenched and r²SCAN relaxed. The other methods are single points there, and the nuclei are at rest. DD-PBE0 has 1/ε∞ of exact exchange, and HISS is a double range-separated hybrid. DD-RSH-CAM has Thomas and Fermi's range here, counting any filled outer d shells, which isn't fitted to ε(q) as the published method's is. In the gaps that share is 0.3 and that range 1.25 Å⁻¹, while for ε∞ DD-PBE0's share is 1.11 over r²SCAN's ε∞ of the cell. The structures are from the one k-point (¼, ¼, ¼), and the levels and masses from a 2×2×2 mesh that includes Γ. Permittivities are by perturbation theory, with the field on a shifted 2×2×2 mesh in r²SCAN, and at that one k-point in DD-PBE0, which lowered a hybrid's ε∞ by 1% in a cell of InGaZnO₄. The middle of the smooth cutoff is at 540 eV, or 510 in the hybrids and 570 in TASK, and the ageing's trials were at 330.", "film's_making": "The film is modelled by 6 cubic and periodic cells of 154 atoms, with no surface and no hydrogen of their own. They're fully oxidised (In at +3, Ga at +3, Mg at +2), so no cation dopes them, and they have no carriers. A learned potential cooled each from a melt, at 30 K/ps from 1,900 to 700 K, at no pressure. Its cations began mixed at random, and cells so small can't show whether they would separate. r²SCAN relaxed the cells to zero pressure, though a cube keeps a shear stress, mostly of 1 to 2 GPa, and aged them: it put a vacancy (neutral, and +2) or a proton at each O, or a hydride beside each metal atom, relaxed, undid that and relaxed again, and kept forms that were over 0.04 eV lower with no O–O or metal–metal bond. A wider search can still find lower ones. A sputtered or ALD film isn't made so, and its structure may differ.", "definitions": "The gap is from the highest filled level to the lowest empty one. The former is a localised tail state, so it isn't a Tauc gap. An edge's zero is the electrostatic potential within 0.5 Å of the O nuclei, less the free atom's, as a mean. It depends on the PAW datasets, so only changes between films in one method mean anything. Those aren't band offsets, since the zero moves with O's neighbours, as a core level does. The mass is the mean of three at the conduction band's minimum, with no carriers. The ions' part is harmonic and at fixed strain, and one soft mode can raise it greatly, so a film's is its cells' median. A metal atom is bonded to each O within 2.65 Å for In, 2.4 Å for Ga and 2.65 Å for Mg. The number of atoms that a state is spread over is the inverse of the sum of their shares' squares. Bragg strength is the mean of the three largest |⟨exp(ik·r)⟩|², and crystal-like atoms are counted by Steinhardt's q₆, each for the more ordered of the cations and the anions. A cell that passed 0.35 or 25% was dropped.", "known_errors": "The following tests are of the same methods in amorphous In–Ga–Zn oxides, and not in this film. In one cell of InGaZnO₄, Γ alone gave gaps within 0.05 eV (1.1%) of this mesh's in r²SCAN, TASK, HSE06, PBE0, DD-RSH-CAM and G₀W₀, and finer meshes raised r²SCAN's ε∞ by 0.4%. G₀W₀'s gap there, at Γ, was 21% wider from HSE06 than from r²SCAN. Before any ageing, eight cells of InGaZnO₄ that were three times as large had mean gaps at Γ 11 ± 4% narrower in r²SCAN and 7 ± 2% in HSE06 than eight of 168 atoms (with standard errors). So the gap isn't converged in size, probably since a larger cell holds a deeper tail state. In r²SCAN those cells were 1.3 ± 0.8% denser, and their mean bonds 0.1 to 0.2% longer. For ten cells drawn at random across the films, r²SCAN in VASP (at 600 eV, with its own PAW datasets) gave gaps at Γ 1.2 to 2.7% narrower than our DFT code's, and pressures of 0.8 to 1.1 GPa, which our DFT code's stiffnesses turn into 0.8 to 1.2% more volume. With harder datasets, at 750 eV and Γ alone, one of them had −0.6 GPa.", "lab_check": "Measured amorphous oxides with Sn, Si or Mg were compared with the nearest of our films, or with a mean of two. Films with W, Al, Hf or any other added cation weren't checked, nor were any masses, edges or permittivities. Four densities, of In–Si and In–Sn oxides, were 7.2% off in r²SCAN (root mean square), and their changes by 60% of the measured ones, which misses our bars of 5 and 50%. In–Si's three were 5 to 9% too high and In–Sn's 4% too low, but they were measured in different ways. With no bar set, ours were 16 and 21% denser than an ALD Sn–Zn oxide and SnO₂ from solution. The peaks of nine In–O, Sn–O and Zn–O bond lengths were 0.8% off (root mean square), within our bar of 2%. Against six measured gaps of oxides with Sn or Mg, HSE06's were 17 to 45% too narrow (31% on average), which misses our bar of 15%, r²SCAN's 63% and TASK's 36%, while DD-RSH-CAM's were on average 18% too wide. HISS's and DD-PBE0's were 12 and 15% off, either way (root mean squares). No method gave the changes from film to film better than guessing none, though the papers' ways of reading a gap differ by about as much as their films do. A measured gap is an extrapolated onset, which leaves out the tail states that set these.", "cell": 5, "structure_in_r²SCAN": {"cube's_side_Å": 12.5103, "positions_Å": ["In 5.864 10.763 1.225", "In 2.879 0.683 5.101", "In 8.640 1.759 7.618", "In 11.585 7.427 8.275", "In 6.115 7.610 8.368", "In 2.326 8.155 6.177", "In 8.311 12.402 10.397", "In 5.444 8.382 11.643", "In 8.678 9.147 9.671", "In 1.972 1.370 11.574", "In 4.638 1.053 2.366", "In 5.961 4.725 2.258", "In 9.104 2.971 10.997", "In 2.900 8.076 1.087", "In 9.253 12.506 5.158", "In 10.431 11.160 7.718", "In 2.496 11.828 8.395", "In 5.101 7.256 5.053", "In 2.362 10.526 11.397", "In 1.121 3.792 5.494", "In 9.902 3.911 5.341", "In 9.128 4.183 1.872", "Ga 9.105 10.207 0.540", "Ga 6.353 4.202 8.045", "Ga 11.153 3.973 8.458", "Ga 3.482 10.269 3.549", "Ga 7.570 1.810 3.809", "Ga 7.811 6.287 4.131", "Ga 12.141 1.200 9.696", "Ga 11.985 3.075 0.354", "Ga 1.585 5.573 8.308", "Ga 12.012 8.558 12.288", "Ga 8.863 5.693 9.541", "Ga 1.239 10.829 5.770", "Ga 2.860 5.536 3.556", "Ga 10.911 11.321 2.619", "Ga 4.165 5.375 10.168", "Ga 4.011 3.277 12.439", "Ga 5.570 0.171 7.198", "Ga 11.315 6.509 5.052", "Ga 11.595 2.006 3.444", "Ga 12.226 10.376 9.951", "Ga 5.542 10.859 9.736", "Ga 4.821 3.305 4.908", "Mg 6.578 5.454 11.742", "Mg 0.363 6.047 1.833", "Mg 4.679 9.992 6.358", "Mg 7.558 10.410 7.011", "Mg 10.167 7.731 2.461", "Mg 1.732 11.880 2.069", "Mg 6.819 2.172 0.647", "Mg 1.805 2.792 2.294", "Mg 8.965 7.108 12.445", "Mg 8.586 6.811 6.846", "Mg 1.774 7.912 9.983", "Mg 4.739 0.010 11.633", "Mg 5.361 1.911 9.559", "Mg 3.721 3.121 7.452", "Mg 0.563 9.104 2.878", "Mg 12.228 0.973 6.659", "Mg 6.759 7.965 1.931", "Mg 6.135 11.678 4.526", "Mg 12.028 5.506 10.949", "Mg 8.336 9.595 4.195", "Mg 9.352 1.079 1.043", "Mg 11.203 9.572 5.282", "O 8.123 2.145 2.131", "O 2.631 10.203 6.896", "O 7.821 4.552 10.555", "O 5.614 10.890 7.863", "O 8.136 1.332 11.970", "O 9.333 10.482 5.885", "O 12.117 2.350 8.262", "O 6.966 2.564 8.558", "O 8.577 11.077 8.699", "O 5.893 6.653 3.127", "O 11.129 7.888 6.256", "O 4.569 8.012 7.053", "O 10.277 0.603 6.857", "O 6.624 9.966 5.259", "O 5.370 3.936 6.490", "O 11.896 4.920 5.827", "O 3.160 2.661 5.500", "O 2.434 9.805 2.138", "O 2.502 6.004 9.848", "O 12.392 7.482 10.772", "O 9.736 6.082 1.367", "O 8.341 7.826 3.269", "O 3.744 11.447 10.000", "O 2.599 12.170 0.170", "O 1.449 0.570 9.755", "O 9.897 11.737 1.135", "O 12.397 5.316 8.921", "O 0.035 2.073 1.858", "O 8.616 2.207 5.260", "O 0.081 10.236 11.753", "O 0.553 7.975 1.149", "O 5.705 1.915 4.037", "O 0.848 9.130 4.913", "O 0.092 2.022 5.011", "O 1.582 0.176 6.696", "O 11.534 11.979 9.373", "O 7.340 0.194 6.706", "O 7.229 4.251 0.673", "O 5.069 2.885 1.381", "O 4.709 3.987 9.069", "O 10.222 8.666 0.517", "O 6.212 0.081 10.120", "O 0.097 10.951 2.332", "O 1.466 9.967 9.498", "O 12.429 4.841 0.258", "O 4.968 8.700 1.250", "O 7.719 12.425 3.764", "O 7.946 8.498 7.759", "O 6.364 9.180 9.881", "O 10.143 2.865 0.420", "O 10.633 0.416 3.562", "O 11.837 7.044 3.376", "O 3.934 9.017 4.733", "O 12.425 1.992 11.384", "O 7.284 5.766 8.213", "O 2.128 4.252 7.263", "O 4.613 12.115 5.671", "O 7.689 4.540 3.502", "O 2.170 11.441 4.227", "O 2.295 2.935 0.413", "O 6.991 7.200 0.105", "O 9.535 1.439 9.598", "O 4.337 4.414 3.547", "O 10.953 9.365 8.981", "O 5.218 10.558 11.784", "O 4.308 1.231 8.006", "O 5.778 0.353 0.804", "O 9.700 3.594 7.388", "O 8.647 10.520 11.322", "O 9.463 5.960 5.136", "O 4.858 11.405 2.978", "O 9.020 7.273 10.529", "O 2.678 1.132 2.905", "O 1.448 4.335 3.488", "O 3.030 8.513 11.530", "O 6.952 6.725 5.691", "O 3.074 6.442 5.130", "O 4.612 4.887 11.900", "O 2.453 6.318 1.988", "O 12.000 11.122 6.253", "O 9.944 6.199 8.142", "O 10.454 4.393 10.197", "O 5.409 6.731 10.210", "O 4.162 1.880 11.192", "O 10.333 9.738 3.450", "O 10.547 3.513 3.397", "O 7.646 9.833 1.645", "O 1.268 7.397 7.883"], "greatest_shear_stress_from_being_held_cubic_GPa": 1.6}, "network_in_r²SCAN": {"percent_of_atoms_by_their_number_of_bonds": {"In": {"5": 64, "6": 36}, "Ga": {"4": 82, "5": 18}, "Mg": {"4": 27, "5": 59, "6": 14}, "O": {"3": 41, "4": 58, "5": 1}}, "bonds'_quartiles_Å": {"In–O": [2.104, 2.145, 2.202], "Ga–O": [1.836, 1.857, 1.892], "Mg–O": [1.996, 2.052, 2.114]}, "percent_of_linked_polyhedra_that_share": {"a corner": 76, "an edge": 23, "a face": 1}, "radius_of_a_cell's_widest_void_to_the_nuclei_Å": 2.7, "Bragg_strength": 0.2, "percent_of_crystal-like_atoms": 0, "mean_Bader_charges_e": {"In": 1.93, "Ga": 1.93, "Mg": 1.75, "O": -1.4}}, "edge_states_in_HSE06": {"highest_filled": {"atoms_that_it_is_spread_over": 3, "percent_on": {"In": 1, "Ga": 1, "Mg": 3, "O": 95}}, "lowest_empty": {"atoms_that_it_is_spread_over": 127, "percent_on": {"In": 24, "Ga": 12, "Mg": 9, "O": 54}}}, "warnings_on_these_values": ["permittivities: soft_polar_mode", "DD-PBE0's ε∞: coarse_field_mesh"], "values": {"gap, in eV": {"r²SCAN": 1.87, "TASK": 2.97, "HSE06": 2.89, "HISS": 3.83, "DD-PBE0": 4.07, "DD-RSH-CAM": 4.76}, "valence edge against a reference at the O atoms, in eV": {"r²SCAN": -10.45, "TASK": -11.03, "HSE06": -11.19, "HISS": -12.25, "DD-PBE0": -11.96, "DD-RSH-CAM": -12.68}, "conduction edge against a reference at the O atoms, in eV": {"r²SCAN": -8.59, "TASK": -8.06, "HSE06": -8.31, "HISS": -8.43, "DD-PBE0": -7.89, "DD-RSH-CAM": -7.92}, "electron's effective mass, in m₀": {"r²SCAN": 0.291, "TASK": 0.362, "HSE06": 0.306}, "optical permittivity ε∞": {"r²SCAN": 3.59, "DD-PBE0": 3.26}, "ions' part of the static permittivity": {"r²SCAN": 8.2}, "density, in g/cm³": {"r²SCAN": 5.09}, "mean In–O bond, in Å": {"r²SCAN": 2.171}, "mean Ga–O bond, in Å": {"r²SCAN": 1.873}, "mean Mg–O bond, in Å": {"r²SCAN": 2.075}, "mean number of bonds of In": {"r²SCAN": 5.36}, "mean number of bonds of Ga": {"r²SCAN": 4.18}, "mean number of bonds of Mg": {"r²SCAN": 4.86}, "mean number of bonds of O": {"r²SCAN": 3.6}}, "ageing_in_r²SCAN": {"trials": 922, "distinct_lower_forms_found,_summed_over_their_rounds": 8, "lower_forms_taken": 3, "each_cell's_fall_in_energy_eV": [0.71], "like_trials_afterwards_at_random_sites": 24, "falls_of_over_0.04_eV_in_those": []}, "note_on_the_runs": "A run of the ageing, or of its test, holds up to about 50 relaxations, of which only the longest gives the steps and atoms below. A figure in a warning there is one run's.", "run_times": ["anneals by molecular dynamics, and relaxations with a learned potential, and not DFT, 3 runs (154 atoms): 44 to 346 s each on one shared H100.", "r²SCAN relaxation of the atoms and the volume, in our DFT code, 4 runs (154 atoms): 54 to 928 s each on 16 vCPUs (AMD EPYC, Intel Xeon).", "rough r²SCAN relaxations that age the cell, in our DFT code, 308 runs (153 to 155 atoms): 91 to 1,724 s each on 8 vCPUs (AMD EPYC, Intel Xeon).", "r²SCAN relaxations of the ageing's lower forms, in our DFT code, 3 runs (154 atoms): 39 to 203 s each on 16 vCPUs (AMD EPYC, Intel Xeon).", "permittivities by perturbation theory, in r²SCAN and then DD-PBE0, in our DFT code (154 atoms): 68 s on one H100.", "single points in r²SCAN, TASK, HSE06, HISS, DD-PBE0, DD-RSH-CAM, with the search for lower states, in our DFT code (154 atoms): 177 s on one H100.", "effective masses by perturbation theory, in r²SCAN, TASK and HSE06, in our DFT code (154 atoms): 20 s on one H100.", "r²SCAN relaxations that test the cell's ageing, in our DFT code (153 atoms): 1,170 s on 16 vCPUs (AMD EPYC)."]}